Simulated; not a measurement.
{"formula": "LiTlSn2I6", "space_group": "R3", "property": "Mössbauer parameters", "of": {"nucleus": "119Sn"}, "method": {"name": "r²SCAN+rVV10", "program": "dft", "known_error": "In our tests its isomer shifts missed 27 measured ones by 0.12 mm/s on average, and its splittings were typically a quarter off, and too large for tin(II)."}, "notes": ["The parameters are for atoms at rest. Velocities are for the γ ray of 23.87 keV. The splitting has the sign of eQVzz, for the excited level's tabulated quadrupole moment Q of −132 mb (Stone, IAEA, INDC(NDS)-0833, 2021). A site's number counts its element's sites in the structure's order.", "The isomer shift is against CaSnO₃ or SnO₂, from the density at the nucleus by a straight line that is fitted to the measured shifts of 27 sites. How well it ranks similar crystals hasn't been tested.", "Spin–orbit coupling is left out, which can move the gradients at and beside Tl, Sn and I. In our tests it moved some heavy elements' by next to nothing, and Bi's in Bi₂Se₃ by over half.", "The remaining notes are on the crystal's structure and ground state.", "Without spin–orbit coupling, the gap in r²SCAN+rVV10 of a halide of Tl or Pb is typically about 10% too narrow.", "With spin–orbit coupling a gap in r²SCAN+rVV10 is usually too narrow, so it needn't be nearer the real one than the gap without."], "structure": {"cell": {"a": 7.868, "c": 22.155}, "sites": [["Li", "3a", 0, 0, 0], ["Tl", "3a", 0, 0, 0.4889], ["Sn", "3a", 0, 0, 0.1839], ["Sn", "3a", 0, 0, 0.6725], ["I", "9b", 0.0081, 0.3506, 0.5896], ["I", "9b", 0.0483, 0.7016, 0.7477]], "relaxed_in": "r²SCAN+rVV10", "starting_structure": "a calculated one from the Alexandria database"}, "values": {"sites": {"Sn1": {"isomer_shift_mm_per_s": 3.95, "quadrupole_splitting_mm_per_s": 0.02, "Vzz_1e21_V_per_m2": -0.182, "asymmetry": 0, "Vzz_axis": "along c"}, "Sn2": {"isomer_shift_mm_per_s": 3.93, "quadrupole_splitting_mm_per_s": 0.01, "Vzz_1e21_V_per_m2": -0.166, "asymmetry": 0, "Vzz_axis": "along c"}}, "mean_isomer_shift_mm_per_s": 3.94}, "ground_state": {"method": "r²SCAN+rVV10", "program": "dft", "energy_above_hull_meV_per_atom": 48, "magnetic_order": "none"}, "notes_on_the_results": {"notes": ["By Löwdin's projections, Sn1's valence shell holds 1.95 s and 1.66 p electrons, of which the p orbital along the axis of Vzz holds 0.57 electrons, and the two across it 0.55 each on average; Sn2's valence shell holds 1.93 s and 1.69 p electrons, of which the p orbital along the axis of Vzz holds 0.56 electrons, and the two across it 0.56 each on average. These counts move charge from anions to cations, so they compare only between sites with like neighbours, and to about 0.03 electron. In our tests an imbalance of under 0.2 electron followed the gradient poorly. In a few test crystals an s electron was worth about +3.6 mm/s of shift, and a p electron −0.4."]}, "run_times": {"this_property": ["r²SCAN+rVV10 single point with electric field gradients (10 atoms, 100 k-points): 46 s on 4 vCPUs (Intel Xeon).", "r²SCAN+rVV10 single point (10 atoms, 100 k-points): 56 s on 4 vCPUs (Intel Xeon).", "Together these used 6.8 vCPU-minutes."]}}